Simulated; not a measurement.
{"title": "Selective deposition: HfCl₄ [hafnium tetrachloride] on a layer of the inhibitor Si(nPr)(OMe)₃ [trimethoxy(propyl)silane] on bare W(110)", "layer": {"each_molecule_binds_by": "Si(nPr)(OMe)₃ → SiC₅H₁₃O₂* + CH₂O* + ½ H₂", "molecules_in_the_full_cell": 3, "molecules_per_nm2": 2.0, "note": "The layer is taken as given here, whether or not it would form and last at a process's temperature."}, "notation": "A star marks what is bound to the surface, and an inhibitor's group is written as its formula in square brackets.", "series": [{"series": "Selective deposition: HfCl₄ [hafnium tetrachloride] on a layer of Si(nPr)(OMe)₃ [trimethoxy(propyl)silane] on each surface", "what_changes": "the surface"}, {"series": "Selective deposition: each precursor on a layer of Si(nPr)(OMe)₃ [trimethoxy(propyl)silane] on bare W(110)", "what_changes": "the precursor"}, {"series": "Selective deposition: HfCl₄ [hafnium tetrachloride] on a layer of each inhibitor on bare W(110)", "what_changes": "the inhibitor"}], "method": {"slab": "The slab was cut from the bulk crystal, with 4 atomic layers. The lowest 2 are held at the bulk's places. Its pattern was then repeated in a wider cell. Learned potentials proposed the layer's packing. For this record DFT relaxed all but the 42 held atoms of the slab's 159 (W₈₄Si₃C₁₈H₄₅O₉), in a periodic cell of 12.94 by 12.94 Å at 118° (1.48 nm²) that is 27.5 Å high. Those atoms and that height are the full layer's.", "dft": "Plane-wave PAW DFT, with a cutoff of 540 eV (around which the plane waves fade out), a 2×2 mesh of k-points shifted from Γ by 0.5 and 0.5 of a step, Gaussian smearing of 0.2 eV and a dipole correction. Each gas is one molecule in a box, at the same cutoff. Structures were converged on r²SCAN+rVV10's own forces, to 0.05 eV/Å, or at worst 0.1, unless a doubt says otherwise, by our optimiser, in which a learned potential only chooses the next point. Each energy is then a single point with a search for lower electronic states, magnetic ones included. The values in optB88-vdW and rev-vdW-DF2 are such single points on r²SCAN+rVV10's structures, and not those methods' own minima or saddles.", "search": "The structures were proposed by the potential PET-MAD (PET-MAD-S 1.6, learned from r²SCAN without spin), with D3(BJ) added. For binding, the whole precursor was dropped on the layer from up to 32 starts, and the lowest were briefly annealed with the layer. A reaction's own start counts as bound too, unless the potential's way in to it has a hump that would hinder it. A lower start behind such a hump is noted, or listed as a reaction if it binds by over 1.8 eV. Each search's energies count from the lowest, in DFT, of a few forms of the layer alone, among them any lower one that it had itself made. These reactions were searched, unless a note says otherwise: the sort that is fastest on the clean face and up to two others, at the roomiest places that the layer leaves, and the likeliest of a few sorts of attack on the inhibitor. For each, the precursor was lowered into the layer from up to 32 starts, held with its bonds half made, and annealed. The lowest structures were climbed to saddles, or scanned along those bonds. Where the top was low, the precursor was also drawn back out by stages, to look for a higher point on its way in. DFT then converged the best path's top and its products, but didn't follow the path between them. A saddle has a negative curvature in DFT along the reacting bonds, and may have soft unstable motions besides. Where none was reached, the top is a structure that springs held, without the springs' energy, which can lie above or below the true saddle. Where the way in has a top too, the values are for the one whose free energy at 500 K is estimated to be higher, and each rate takes whichever is higher by its own method and temperature. A second learned potential also annealed some of the best structures, and its structure is used where DFT found that clearly lower. A lower pose or path, or another reaction altogether, may exist.", "states": "All of these are r²SCAN+rVV10's, unless a key names another method. An atom's number is its place in the cell, and a bonded neighbour is any atom within about 1.3 times the sum of the covalent radii, which at a saddle can be a mere contact. Energies count from the surface before the step, with any arriving gas far away. The dipole is the whole cell's, and is positive where its positive end is on top. The room above a site is the mean distance to the inhibitors' nearest heavy atom from points 1.5, 3 and 4.5 Å above it, each counted up to 6 Å. Positions are those of the precursor and the atoms that hold it, with the vacuum along +z.", "rates": "Rates are by transition-state theory, from each named method's energies on r²SCAN+rVV10's structures, with a value for each temperature. The spread is the range of the methods' logarithms. rev-vdW-DF2 and optB88-vdW are close kin, so their agreement shows little. Gases are ideal, with their translation, rigid rotation, symmetry number and spin. Vibrations from the clean face are r²SCAN+rVV10's harmonic ones for the same sort of state without the inhibitor, so they leave out any entropy that crowding takes. Estimated vibrations come from a rule of ours, which turns a gas's rigid motions into soft vibrations and is fitted to calculated ones, so their prefactors are only typical ones. On 919 calculated states, most of them outside that fit, it misses the free energy's thermal part by 12% on average (about 13-fold in a rate at 280 °C), and by far more with bulky ligands, so it's shifted to match a like calculated state where there is one. Every site is taken to cover 0.2 nm², to match the calculated one, to ignore its neighbours and to trap each molecule that strikes it while it's empty. Desorption follows from that by detailed balance. “At once” marks a constant over kT/h, about 10¹³ s⁻¹, where this theory fails and no spread is given. A reaction's rate is how fast an unreacted site is converted for good, if that were its only reaction. A product can fall back until its by-product leaves, or until a further step uses it up, which is assumed to take a second. Only the time that a site spends unreacted is counted, so a rate can exceed that step's. A reaction with no barrier, whose product lies below the bound molecule, is taken straight from the gas, with no wait as that molecule, so its rate is an upper limit. The rate includes the wait for a molecule, so it can't exceed the collisions, and methods that all reach that limit may still differ on the barrier. Tunnelling, other conformers and a weakly bound molecule's free gliding are left out, so the spread isn't the whole error. These are single steps on an ideal face, and not rates of growth. An unbonded top on the way in has a loose molecule's estimate, plus 0.14 eV at 500 K, which is the mean excess of six such tops' own vibrations on oxides."}, "known_errors": ["This method's transition states missed our check against measurements: r²SCAN+rVV10 put 18 of 19, mostly of small molecules on silicon and metals, lower against the gas than experiments do, and was off by 0.38 eV on average (76% of their mean size, or 3.7 decades in a rate at 250 °C), and rev-vdW-DF2 by 0.30 eV (59%). A second check judged r²SCAN+rVV10's mean errors by pass marks that we fixed beforehand. Its measurements are mostly of small molecules, and its desorptions mostly of weakly bound ones, near 200 K. The 55 free-energy barriers to desorption from metals were 22% off, mostly too high, which passes, but is no better than guessing one value for all (rev-vdW-DF2 was 30% off, mostly too low, and misses). Without Au and Ag r²SCAN+rVV10's error is 32%, which would miss. The 31 on bare oxides and graphite were 18% off, which passes (rev-vdW-DF2 was 29% off, and misses). The 20 prefactors of desorption were 1.5 decades off, mostly too high, which only just passes, but is no better than guessing one value for all. The 16 free-energy barriers to a first reaction on metals were 26% off, mostly too low, which misses (rev-vdW-DF2 was 26% off, mostly too low, and misses). The 14 free-energy barriers to a layer's decomposition on metals were 51% off, mostly too high, which misses, and is no better than guessing one value for all (rev-vdW-DF2 was 50% off, and misses). The worst was four times too high, in a perfect layer that left its fragments no free site, and 3 more layers gave no value. The 10 chances that a precursor reacts at a collision were 4.2 decades off, too high in 8, which misses, and is no better than guessing one value for all (rev-vdW-DF2 was 4.0 decades off, too high in 8, and misses). About half of those references are our estimates from the dose that saturates a face, whereas the calculation is for its best site. The 12 chances that H₂ or CH₄ reacts at a collision with a metal were 1.6 decades off, too high in 12, which passes (rev-vdW-DF2 was 1.0 decades off, too high in 10, and passes). The 43 full layers' densities were 27% off, which misses. On metals the outcome was right for 42 of 43 molecules that react on heating, and 18 of 27 that leave whole, which misses. Another 5 of its slowest cases hadn't ended. No rate was checked for a precursor of Mo, Ru or Hf, on a native oxide, or for any precursor on a layer.", "The layer is one packing in a small periodic cell, on an ideal slab, and a missing molecule repeats in every cell. A real layer has a range of gaps, and boundaries and dirt, and can spread aside to make room. A co-reactant can also change it, as by hydrolysing a silane's remaining ligands. So these numbers don't say whether a real film grows. No barrier in a layer has been checked against a measurement.", "Forty cases on layers were searched again, from another seed and with twice the effort. In r²SCAN+rVV10, 76 bound states moved by 0.06 eV on average (5% of the binding), and three were lower by 0.2 to 0.9 eV. 126 reactions' tops moved by 0.15 eV (13% of their mean distance from the gas's level): 12 were lower by 0.2 to 1.3 eV, and 14 higher by 0.2 to 1.0. So the fastest rate at 250 °C moved over a hundredfold on 17 of 75 faces. Both searches share their potentials and their rules for sites, and can miss the same path.", "Outside the rates, energies are electronic ones, extrapolated to no smearing, with no zero-point, thermal or entropy terms and no spin–orbit coupling. They hold for this slab and coverage, and the slab's size wasn't varied for this case.", "These are calculated steps on ideal slabs, and no forecast of whether or where a film grows, even where the methods agree. A rule that we built on such steps called 22 of 50 published cases of selective deposition rightly (44%), where always saying “no selectivity” gets 25."], "on_the_full_layer": {"the_layer_alone": {"room_above_the_roomiest_site_Å": 2.2, "work_function_eV": 2.96, "dipole_e_Å": 1.71}, "binding": {"value": {"quantity": "adsorption energy of the whole precursor, which is negative where it binds", "eV": {"r²SCAN+rVV10": -1.98, "optB88-vdW": -1.96, "rev-vdW-DF2": -1.68}, "agreement": "The slab's 3 methods with dispersion agree on the sign, and span 0.30 eV, or 15% of r²SCAN+rVV10's value."}, "held_by": "bonding of its Hf to an inhibitor's O", "shortest_distances_Å": {"its Hf to an inhibitor's O": 2.17}, "height_of_its_Hf_above_the_undisturbed_layer's_highest_heavy_atom_Å": -2.0, "bader_charge_of_the_bound_molecule_e": -0.15}, "reactions": [{"sort": "scission of its Hf–Cl bond", "equation": "HfCl₄ → HfCl₃* + Cl*"}, {"sort": "an attack at the O that anchors the inhibitor, with a ligand going to the face's W", "equation": "[CH₂O]* + HfCl₄ → Cl* + [CH₂O]HfCl₃*", "outcome": "Its products didn't keep their bonds as DFT relaxed them."}], "rates": {"celsius": [150, 250, 350], "gas_pressure_Pa": 10, "log10_collisions_with_a_site_per_second": [4.2, 4.1, 4.1], "the_whole_molecule": {"vibrations": "estimated", "entropy_of_adsorption_J_per_mol_K_at_250_C_and_1_bar": -200, "desorption": {"log10_prefactor_per_second_at_250_C": 18.3, "arrhenius_activation_energy_eV_at_250_C": {"r²SCAN+rVV10": 1.91, "rev-vdW-DF2": 1.62, "optB88-vdW": 1.9}, "log10_rate_constant_per_second": {"r²SCAN+rVV10": [-4.5, -0.1, 2.8], "rev-vdW-DF2": [-1.0, 2.7, 5.2], "optB88-vdW": [-4.3, 0.0, 2.9], "spread": [3.5, 2.8, 2.4]}}, "log10_share_of_sites_taken_if_it_did_not_react": {"r²SCAN+rVV10": [0.0, 0.0, 0.0], "rev-vdW-DF2": [0.0, 0.0, -1.2], "optB88-vdW": [0.0, 0.0, 0.0], "spread": [0.0, 0.0, 1.2]}}, "reactions": [{"equation": "HfCl₄ → HfCl₃* + Cl*"}]}}, "on_the_layer_with_one_molecule_missing": {"the_layer_alone": {"room_above_the_roomiest_site_Å": 4.3, "work_function_eV": 3.3, "dipole_e_Å": 1.42}, "binding": {"value": {"quantity": "adsorption energy of the whole precursor, which is negative where it binds", "eV": {"r²SCAN+rVV10": -2.69, "optB88-vdW": -2.39, "rev-vdW-DF2": -2.34}, "agreement": "The slab's 3 methods with dispersion agree on the sign, and span 0.35 eV, or 13% of r²SCAN+rVV10's value."}, "held_by": "bonding of its Hf to an inhibitor's O, bonding of its Hf to the face's W and bonding of its Cl to the face's W", "shortest_distances_Å": {"its Cl to the face's W": 2.57, "its Hf to the face's W": 2.99, "its Hf to an inhibitor's O": 2.04}, "height_of_its_Hf_above_the_undisturbed_layer's_highest_heavy_atom_Å": -2.5, "bader_charge_of_the_bound_molecule_e": -0.5, "notes_on_the_results": {"doubts": ["The search met a form of the layer that lies 0.20 eV below the one that it was given, and its energies count from that."]}}, "reactions": [{"sort": "scission of its Hf–Cl bond", "equation": "HfCl₄ → HfCl₃* + Cl*", "outcome": "DFT converged a saddle, which in the learned potential leads from the whole precursor to the products. On the way in between the inhibitors, the potential found no hump that lay above both its own top of the reaction and a level 1.1 eV under the gas. That top lies below the bound precursor, so no barrier from there was found.", "values": [{"quantity": "energy of the saddle, from the layer and the gas apart", "eV": {"r²SCAN+rVV10": -2.92, "optB88-vdW": -2.71, "rev-vdW-DF2": -2.6}, "agreement": "The slab's 3 methods with dispersion agree on the sign, and span 0.32 eV, or 11% of r²SCAN+rVV10's value."}, {"quantity": "that top less the same reaction's on the clean face, each from its own reactants apart, in its own cell and at its own best site, which needn't be the same one", "eV": {"r²SCAN+rVV10": 0.1, "optB88-vdW": -0.26, "rev-vdW-DF2": 0.02}, "agreement": "The slab's 3 methods with dispersion disagree on the sign, and span 0.36 eV, or 360% of r²SCAN+rVV10's value."}, {"quantity": "reaction energy with all the products on the surface, from the layer and the gas apart", "eV": {"r²SCAN+rVV10": -3.06, "optB88-vdW": -2.74, "rev-vdW-DF2": -2.67}, "agreement": "The slab's 3 methods with dispersion agree on the sign, and span 0.39 eV, or 13% of r²SCAN+rVV10's value."}], "states": [{"state": "the reaction's top", "energy_eV": -2.92, "lengths_Å": {"Hf135–Cl139": 3.45, "Cl139–W82": 2.51}, "height_of_its_Hf_above_the_undisturbed_layer's_highest_heavy_atom_Å": -2.8, "bonded_neighbours_Å": {"W82": "Cl139 2.51, 10 W at 2.66 to 3.19", "Hf135": "O132 2.21, Cl136 2.40, Cl137 2.40, Cl138 2.56, W77 2.65, W73 3.34, W78 3.52, W74 3.55", "Cl139": "W81 2.51, W82 2.51"}, "bader_charges_e": {"W82": 0.19, "Hf135": 2.02, "Cl139": -0.65}, "work_function_eV": 3.67, "dipole_e_Å": 1.13}, {"state": "the products on the surface", "energy_eV": -3.06, "lengths_Å": {"Hf135–Cl139": 3.96, "Cl139–W82": 2.51}, "height_of_its_Hf_above_the_undisturbed_layer's_highest_heavy_atom_Å": -2.8, "bonded_neighbours_Å": {"W82": "Cl139 2.51, 10 W at 2.65 to 3.18", "Hf135": "O132 2.14, Cl136 2.40, Cl137 2.41, Cl138 2.59, W77 2.64, W73 3.33, W78 3.45, W74 3.49", "Cl139": "W81 2.48, W82 2.51, W64 2.63"}, "bader_charges_e": {"W82": 0.16, "Hf135": 2.0, "Cl139": -0.64}, "work_function_eV": 3.59, "dipole_e_Å": 1.19}], "notes_on_the_results": {"doubts": ["The search met a form of the layer that lies 0.20 eV below the one that it was given, and its energies count from that."]}}, {"sort": "the reaction of a pose as DFT relaxed it", "equation": "HfCl₄ → its products* (Hf–Cl parted)", "outcome": "A pose that the learned potential had reached from the gas, with springs keeping the precursor whole, reacted as DFT relaxed it. No barrier before that pose was searched for.", "values": [{"quantity": "reaction energy with all the products on the surface, from the layer and the gas apart", "eV": {"r²SCAN+rVV10": -3.29, "optB88-vdW": -3.07, "rev-vdW-DF2": -2.93}, "agreement": "The slab's 3 methods with dispersion agree on the sign, and span 0.36 eV, or 11% of r²SCAN+rVV10's value."}], "states": [{"state": "the products on the surface", "energy_eV": -3.29, "height_of_its_Hf_above_the_undisturbed_layer's_highest_heavy_atom_Å": -2.6, "bonded_neighbours_Å": {"Hf135": "O132 2.05, Cl138 2.38, Cl137 2.41, Cl139 2.45, W77 2.97, W74 3.14, W73 3.31, W78 3.38"}, "bader_charges_e": {"Hf135": 2.19}, "work_function_eV": 3.95, "dipole_e_Å": 0.9}], "positions_Å": {"the products on the surface": "W73 7.59 3.29 12.75; W76 10.21 1.55 12.63; W77 10.12 4.38 12.66; W81 12.74 2.78 12.63; Hf135 8.84 5.07 15.25; Cl136 11.03 2.84 14.58; Cl137 7.31 5.69 17.01; Cl138 10.78 5.54 16.55; Cl139 7.75 2.88 15.30"}, "notes_on_the_results": {"doubts": ["The search met a form of the layer that lies 0.20 eV below the one that it was given, and its energies count from that."]}}], "not_searched": ["No further reaction was searched, since in the learned potential the precursor reacts freely with the face itself."], "rates": {"celsius": [150, 250, 350], "gas_pressure_Pa": 10, "log10_collisions_with_a_site_per_second": [4.2, 4.1, 4.1], "the_whole_molecule": {"vibrations": "estimated", "entropy_of_adsorption_J_per_mol_K_at_250_C_and_1_bar": -200, "desorption": {"log10_prefactor_per_second_at_250_C": 18.3, "arrhenius_activation_energy_eV_at_250_C": {"r²SCAN+rVV10": 2.63, "rev-vdW-DF2": 2.27, "optB88-vdW": 2.33}, "log10_rate_constant_per_second": {"r²SCAN+rVV10": [-13.0, -7.0, -3.0], "rev-vdW-DF2": [-8.8, -3.6, -0.1], "optB88-vdW": [-9.4, -4.1, -0.5], "spread": [4.2, 3.4, 2.9]}}, "log10_share_of_sites_taken_if_it_did_not_react": {"r²SCAN+rVV10": [0.0, 0.0, 0.0], "rev-vdW-DF2": [0.0, 0.0, 0.0], "optB88-vdW": [0.0, 0.0, 0.0], "spread": [0.0, 0.0, 0.0]}}, "reactions": [{"equation": "HfCl₄ → HfCl₃* + Cl*", "note": "By r²SCAN+rVV10 at 250 °C its product mostly falls back, so its rate rests on the assumed further step, and would be higher if that is quicker, as when its parts move apart on the metal or one of them desorbs.", "vibrations": "from the clean face and estimated", "over_its_transition_state_from_the_bound_molecule": {"log10_rate_constant_per_second": {"r²SCAN+rVV10": ["at once", "at once", "at once"], "rev-vdW-DF2": ["at once", "at once", "at once"], "optB88-vdW": ["at once", "at once", "at once"]}}, "log10_rate_per_site_per_second_if_it_were_the_only_reaction": {"r²SCAN+rVV10": [3.9, 3.5, 3.1], "rev-vdW-DF2": [3.8, 3.2, 2.8], "optB88-vdW": [3.9, 3.4, 3.0], "spread": [0.1, 0.3, 0.3]}}, {"equation": "HfCl₄ → its products* (Hf–Cl parted)", "note": "No barrier was found on the path to its product, so its rate is an upper limit.", "vibrations": "estimated", "log10_chance_that_a_colliding_molecule_reacts_before_it_leaves": {"r²SCAN+rVV10": [0.0, 0.0, 0.0], "rev-vdW-DF2": [0.0, 0.0, 0.0], "optB88-vdW": [0.0, 0.0, 0.0], "spread": [0.0, 0.0, 0.0]}, "log10_rate_per_site_per_second_if_it_were_the_only_reaction": {"r²SCAN+rVV10": [4.2, 4.1, 4.1], "rev-vdW-DF2": [4.2, 4.1, 4.1], "optB88-vdW": [4.2, 4.1, 4.1], "spread": [0.0, 0.0, 0.0]}}]}}, "run_times": ["annealing of the layer with the learned potential PET-MAD and D3(BJ), 2 runs (134 to 159 atoms): 499 to 557 s each on 16 vCPUs (AMD EPYC).", "search for the precursor's poses on the layer with the learned potential PET-MAD and D3(BJ), 2 runs (139 to 164 atoms): 514 to 515 s each on 16 vCPUs (Intel Xeon).", "search for the precursor's reaction in the layer with the learned potential PET-MAD and D3(BJ), 3 runs (139 to 164 atoms): 1,905 to 4,932 s each on 16 vCPUs (AMD EPYC, Intel Xeon).", "r²SCAN+rVV10 relaxation of a molecule in the DFT code, with the learned potential PET-MAD choosing the steps (5 atoms): 19 s on 8 vCPUs (AMD EPYC).", "r²SCAN+rVV10 single point of a molecule in the DFT code, with a search for lower electronic states (5 atoms): 35 s on 8 vCPUs (AMD EPYC).", "r²SCAN+rVV10 relaxation, with the learned potential PET-MAD choosing the steps, 18 runs (134 to 164 atoms): 113 to 935 s each on 16 vCPUs (AMD EPYC, Intel Xeon).", "anneals by molecular dynamics, and relaxations with a learned potential, and not DFT, 5 runs (139 to 164 atoms): 73 to 326 s each on one shared H100.", "r²SCAN+rVV10 single point, with a search for lower electronic states, 12 runs (134 to 164 atoms): 907 to 4,163 s each on 16 vCPUs (AMD EPYC, Intel Xeon).", "r²SCAN+rVV10 search for a saddle in the DFT code, with the learned potential PET-MAD choosing the steps, 4 runs (139 to 164 atoms): 314 to 921 s each on 16 vCPUs (AMD EPYC, Intel Xeon).", "r²SCAN+rVV10 held relaxation, with the learned potential PET-MAD choosing the steps (164 atoms): 558 s on 16 vCPUs (AMD EPYC).", "rev-vdW-DF2 single point, with a search for lower electronic states, 12 runs (134 to 164 atoms): 402 to 2,010 s each on 16 vCPUs (AMD EPYC, Intel Xeon).", "optB88-vdW single point, with a search for lower electronic states, 12 runs (134 to 164 atoms): 423 to 1,094 s each on 16 vCPUs (AMD EPYC, Intel Xeon).", "rev-vdW-DF2 single point of a molecule in the DFT code, with a search for lower electronic states (5 atoms): 25 s on 8 vCPUs (AMD EPYC).", "optB88-vdW single point of a molecule in the DFT code, with a search for lower electronic states (5 atoms): 25 s on 8 vCPUs (AMD EPYC)."]}